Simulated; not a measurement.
{"formula": "C16H15BrN2O2", "space_group": "Cc", "property": "electric field gradients and quadrupole couplings", "method": {"name": "r²SCAN+rVV10", "program": "dft", "known_error": "In our tests on 74 crystals, 83 quadrupole couplings of various elements lay typically 10% from the measured ones, and within 25% four times in five, though small ones can be far off."}, "notes": ["The gradients are for atoms at rest. Vzz is the tensor's principal value of largest size. A coupling is the size of eQVzz/h, for the isotope's tabulated quadrupole moment Q (Stone, IAEA, INDC(NDS)-0833, 2021). A site's number counts its element's sites in the structure's order.", "Our tests had no ²H, and no ¹⁴N in a molecule. Where water or a CH₃, NH₃ or NH₄ group turns, a measured coupling is an average, and can be far smaller."], "caution": "Some of these results are doubtful; see the notes after them.", "values": {"sites": {"C1": {"Vzz_1e21_V_per_m2": 3.58, "asymmetry": 0.16}, "C2": {"Vzz_1e21_V_per_m2": 2.99, "asymmetry": 0.99}, "C3": {"Vzz_1e21_V_per_m2": 2.64, "asymmetry": 0.81}, "C4": {"Vzz_1e21_V_per_m2": 1.75, "asymmetry": 0.73}, "C5": {"Vzz_1e21_V_per_m2": 0.92, "asymmetry": 0.92}, "C6": {"Vzz_1e21_V_per_m2": 3.53, "asymmetry": 0.29}, "C7": {"Vzz_1e21_V_per_m2": 3.61, "asymmetry": 0.05}, "C8": {"Vzz_1e21_V_per_m2": 2.91, "asymmetry": 0.15}, "C9": {"Vzz_1e21_V_per_m2": 3.57, "asymmetry": 0.18}, "C10": {"Vzz_1e21_V_per_m2": 0.38, "asymmetry": 0.86}, "C11": {"Vzz_1e21_V_per_m2": 2.64, "asymmetry": 0.11}, "C12": {"Vzz_1e21_V_per_m2": 1.59, "asymmetry": 0.69}, "C13": {"Vzz_1e21_V_per_m2": 3.23, "asymmetry": 0.49}, "C14": {"Vzz_1e21_V_per_m2": 0.63, "asymmetry": 0.76}, "C15": {"Vzz_1e21_V_per_m2": 0.63, "asymmetry": 0.71}, "C16": {"Vzz_1e21_V_per_m2": 3.15, "asymmetry": 0.71}, "H1": {"Vzz_1e21_V_per_m2": 2.7, "asymmetry": 0.02, "isotope": "2H", "quadrupole_coupling_size_MHz": 0.187, "highest_NQR_line_MHz": 0.141}, "H2": {"Vzz_1e21_V_per_m2": 2.81, "asymmetry": 0.02, "isotope": "2H", "quadrupole_coupling_size_MHz": 0.194, "highest_NQR_line_MHz": 0.147}, "H3": {"Vzz_1e21_V_per_m2": 2.73, "asymmetry": 0.03, "isotope": "2H", "quadrupole_coupling_size_MHz": 0.189, "highest_NQR_line_MHz": 0.143}, "H4": {"Vzz_1e21_V_per_m2": 2.74, "asymmetry": 0.07, "isotope": "2H", "quadrupole_coupling_size_MHz": 0.19, "highest_NQR_line_MHz": 0.145}, "H5": {"Vzz_1e21_V_per_m2": 2.72, "asymmetry": 0.09, "isotope": "2H", "quadrupole_coupling_size_MHz": 0.188, "highest_NQR_line_MHz": 0.145}, "H6": {"Vzz_1e21_V_per_m2": 2.76, "asymmetry": 0.02, "isotope": "2H", "quadrupole_coupling_size_MHz": 0.191, "highest_NQR_line_MHz": 0.144}, "H7": {"Vzz_1e21_V_per_m2": 2.79, "asymmetry": 0.01, "isotope": "2H", "quadrupole_coupling_size_MHz": 0.193, "highest_NQR_line_MHz": 0.145}, "H8": {"Vzz_1e21_V_per_m2": 2.68, "asymmetry": 0.07, "isotope": "2H", "quadrupole_coupling_size_MHz": 0.185, "highest_NQR_line_MHz": 0.142}, "H9": {"Vzz_1e21_V_per_m2": 2.71, "asymmetry": 0.04, "isotope": "2H", "quadrupole_coupling_size_MHz": 0.187, "highest_NQR_line_MHz": 0.142}, "H10": {"Vzz_1e21_V_per_m2": 2.89, "asymmetry": 0.04, "isotope": "2H", "quadrupole_coupling_size_MHz": 0.2, "highest_NQR_line_MHz": 0.152}, "H11": {"Vzz_1e21_V_per_m2": 2.87, "asymmetry": 0.04, "isotope": "2H", "quadrupole_coupling_size_MHz": 0.199, "highest_NQR_line_MHz": 0.151}, "H12": {"Vzz_1e21_V_per_m2": 3.23, "asymmetry": 0.2, "isotope": "2H", "quadrupole_coupling_size_MHz": 0.223, "highest_NQR_line_MHz": 0.179}, "H13": {"Vzz_1e21_V_per_m2": 3.69, "asymmetry": 0.18, "isotope": "2H", "quadrupole_coupling_size_MHz": 0.255, "highest_NQR_line_MHz": 0.202}, "H14": {"Vzz_1e21_V_per_m2": 2.79, "asymmetry": 0.02, "isotope": "2H", "quadrupole_coupling_size_MHz": 0.193, "highest_NQR_line_MHz": 0.146}, "H15": {"Vzz_1e21_V_per_m2": 2.91, "asymmetry": 0.07, "isotope": "2H", "quadrupole_coupling_size_MHz": 0.201, "highest_NQR_line_MHz": 0.154}, "O1": {"Vzz_1e21_V_per_m2": -14.8, "asymmetry": 0.33, "isotope": "17O", "quadrupole_coupling_size_MHz": 9.19, "highest_NQR_line_MHz": 2.7}, "O2": {"Vzz_1e21_V_per_m2": -15.2, "asymmetry": 0.15, "isotope": "17O", "quadrupole_coupling_size_MHz": 9.38, "highest_NQR_line_MHz": 2.8}, "N1": {"Vzz_1e21_V_per_m2": -7.5, "asymmetry": 0.34, "isotope": "14N", "quadrupole_coupling_size_MHz": 3.71, "highest_NQR_line_MHz": 3.09}, "N2": {"Vzz_1e21_V_per_m2": -6.38, "asymmetry": 0.03, "isotope": "14N", "quadrupole_coupling_size_MHz": 3.15, "highest_NQR_line_MHz": 2.39}, "Br": {"Vzz_1e21_V_per_m2": 74.8, "asymmetry": 0.06, "Vzz_axis": "towards a neighbouring C", "isotope": "79Br", "quadrupole_coupling_size_MHz": 559, "highest_NQR_line_MHz": 279}}}, "structure": {"cell": {"a": 4.302, "b": 24.307, "c": 12.995, "beta": 97.42}, "sites": [["C", "4a", 0, 0.0015, 0], ["C", "4a", -0.0328, 0.349, 0.6636], ["C", "4a", -0.001, 0.0961, 0.9252], ["C", "4a", 0.1477, 0.462, 0.6528], ["C", "4a", 0.1436, 0.3688, 0.5833], ["C", "4a", 0.1918, 0.1306, 0.3126], ["C", "4a", 0.2406, 0.4836, 0.1505], ["C", "4a", 0.2317, 0.4244, 0.5784], ["C", "4a", 0.2291, 0.3319, 0.5104], ["C", "4a", 0.225, 0.1757, 0.4888], ["C", "4a", 0.4174, 0.4656, 0.0744], ["C", "4a", 0.4104, 0.4429, 0.5001], ["C", "4a", 0.3987, 0.3491, 0.4333], ["C", "4a", 0.4034, 0.1467, 0.4109], ["C", "4a", 0.4345, 0.1916, 0.5876], ["C", "4a", 0.4632, 0.0565, 0.2336], ["H", "4a", 0.0208, 0.3901, 0.9456], ["H", "4a", 0.039, 0.3449, 0.1276], ["H", "4a", 0.0854, 0.3257, 0.8895], ["H", "4a", 0.0317, 0.0977, 0.328], ["H", "4a", 0.139, 0.0139, 0.4422], ["H", "4a", 0.127, 0.2817, 0.0715], ["H", "4a", 0.0325, 0.1497, 0.5075], ["H", "4a", 0.0589, 0.1662, 0.2806], ["H", "4a", 0.1118, 0.2122, 0.4514], ["H", "4a", 0.1771, 0.4556, 0.2093], ["H", "4a", 0.1592, 0.2894, 0.5154], ["H", "4a", 0.2469, 0.0423, 0.8405], ["H", "4a", 0.2338, 0.1108, 0.8033], ["H", "4a", 0.3046, 0.2137, 0.6414], ["H", "4a", 0.4941, 0.4231, 0.0742], ["O", "4a", 0.3902, 0.0256, 0.3019], ["O", "4a", 0.3989, 0.1994, 0.1747], ["N", "4a", 0.1702, 0.0811, 0.8506], ["N", "4a", 0.3733, 0.1111, 0.2319], ["Br", "4a", -0.0052, 0.2035, 0.8341]], "relaxed_in": "r²SCAN+rVV10", "starting_structure": "a measured one from the Crystallography Open Database"}, "ground_state": {"method": "r²SCAN+rVV10", "program": "dft", "energy_above_hull_meV_per_atom": 175, "magnetic_order": "none"}, "notes_on_the_results": {"notes": ["Among the atoms of Br, Vzz lies along 2 different directions.", "By Löwdin's projections, Br's p orbital along the axis of Vzz holds 1.18 electrons, and the two across it 1.93 each on average. These counts move charge from anions to cations, so they compare only between sites with like neighbours, and to about 0.03 electron. In our tests such counts followed large changes of a gradient, but not always those of about 10%.", "Where the asymmetry is near 1, Vzz's sign and axis say little.", "The remaining notes are on the crystal's structure and ground state.", "Its volume ends 7% smaller than in the measured structure from which it began. The calculation leaves out thermal and zero-point expansion.", "In our tests on crystals of molecules, so narrow a gap in r²SCAN+rVV10 was typically 25 to 40% narrower than HSE06's, which may itself be too narrow."]}, "run_times": {"this_property": ["r²SCAN+rVV10 single point with electric field gradients (72 atoms, 81 k-points): 80 s on 16 vCPUs (Intel Xeon).", "r²SCAN+rVV10 single point (72 atoms, 81 k-points): 87 s on 16 vCPUs (Intel Xeon).", "Together these used 45 vCPU-minutes."]}}